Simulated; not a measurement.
{"series": "Capture at the (-1/-2) level of Sb on a cation's site, in several hosts", "what_changes": "the host", "about": "These values are gathered from the members' own records, and the series may have further members that aren't given here. A pair of members is compared in the methods that have both. The methods disagree on it if two put it in opposite orders, each by more than any stated margin, and it's otherwise too close to tell if one is within that margin. Signs are counted likewise. A percentage is null where the mean size is within the margin. Agreement between methods doesn't show that they're right.", "quantities": [{"quantity": "the level above the valence band, in eV", "methods_and_checks": ["DFT, in supercells of 120 to 224 sites, with the screened hybrid HSE06, r²SCAN with 1/ε∞ of exact exchange (DD-r²SCAN), the middle-range hybrid HISS and plain r²SCAN. Each has its own band edges and its own curves, along the line between the two charges' minima. A small v is a vacancy. HSE06's levels passed their lab check, missing 55 measured ones, mostly in Si, Ge and GaN, by 0.13 eV on average (10% of the gap), while HISS's and r²SCAN's failed it. HSE06's differences within a host missed by 0.14 eV, nearly their own mean size, its only three in oxides were about 0.4 eV too shallow, and no gate oxide or silicon nitride was checked."], "members": [{"member": "Sb_Y in bixbyite Y₂O₃", "note": "It lies on site 2 of Y's 2 kinds (6 O at a mean 2.28 Å in the crystal). -1 is never the stable charge.", "HSE06": 4.2, "DD-r²SCAN": 4.94, "HISS": 4.82, "r²SCAN": 3.51}, {"member": "Sb_Si in β-Si₃N₄", "note": "Its own record has further notes. In Sb_Si(-1), Sb has left its site. In Sb_Si(-2), Sb has left its site.", "HSE06": 5.05, "DD-r²SCAN": 5.63, "HISS": 5.71, "r²SCAN": 4.35}, {"member": "Sb_Si in orthorhombic Si₂N₂O", "note": "-2 is never the stable charge. Its own record has further notes. The search for starts, in HSE06 or r²SCAN, met a state well under its own lowest Sb_Si(-2), at this charge or another, in which the host had rearranged further or another defect had formed. That state wasn't taken as a start.", "HSE06": 5.81, "DD-r²SCAN": 6.8, "HISS": 6.54, "r²SCAN": 5.1}, {"member": "Sb_Al in α-Al₂O₃", "HSE06": 6.94, "DD-r²SCAN": 8.07, "HISS": 7.61, "r²SCAN": 6.25}], "agreement": {"margin": 0.03, "all methods": {"on_each_member's_sign": {"agree": 4, "disagree": 0}, "on_each_pair's_order": {"agree": 6, "disagree": 0}}, "DD-r²SCAN against HSE06": {"on_each_member's_sign": {"agree": 4, "disagree": 0}, "on_each_pair's_order": {"agree": 6, "disagree": 0}, "mean_difference": 0.86, "mean_absolute_difference_as_percent_of_the_mean_size": 15.6, "mean_absolute_difference_in_changes_between_members_as_percent_of_their_mean_size": 21.2}, "HISS against HSE06": {"on_each_member's_sign": {"agree": 4, "disagree": 0}, "on_each_pair's_order": {"agree": 6, "disagree": 0}, "mean_difference": 0.67, "mean_absolute_difference_as_percent_of_the_mean_size": 12.2, "mean_absolute_difference_in_changes_between_members_as_percent_of_their_mean_size": 3.8}, "r²SCAN against HSE06": {"on_each_member's_sign": {"agree": 4, "disagree": 0}, "on_each_pair's_order": {"agree": 6, "disagree": 0}, "mean_difference": -0.698, "mean_absolute_difference_as_percent_of_the_mean_size": 12.7, "mean_absolute_difference_in_changes_between_members_as_percent_of_their_mean_size": 0.8}}}, {"quantity": "the mean of the two charges' relaxation energies, in eV", "methods_and_checks": ["DFT, in supercells of 120 to 224 sites, with the screened hybrid HSE06, r²SCAN with 1/ε∞ of exact exchange (DD-r²SCAN), the middle-range hybrid HISS and plain r²SCAN. Each has its own band edges and its own curves, along the line between the two charges' minima. A small v is a vacancy. These missed their lab check: 20 in HSE06, mostly in GaN, were too large by 0.17 eV on average (53% of their mean), as an offset and not a factor, though changes within a host were good to 28%."], "members": [{"member": "Sb_Y in bixbyite Y₂O₃", "note": "It lies on site 2 of Y's 2 kinds (6 O at a mean 2.28 Å in the crystal). -1 is never the stable charge.", "HSE06": 1.12, "DD-r²SCAN": 1.15, "HISS": 1.18, "r²SCAN": 1.06}, {"member": "Sb_Si in β-Si₃N₄", "note": "Its own record has further notes. In Sb_Si(-1), Sb has left its site. In Sb_Si(-2), Sb has left its site.", "HSE06": 1.02, "DD-r²SCAN": 1.09, "HISS": 1.15, "r²SCAN": 1.0}, {"member": "Sb_Si in orthorhombic Si₂N₂O", "note": "-2 is never the stable charge. Its own record has further notes.", "HSE06": 1.61, "DD-r²SCAN": 1.69, "HISS": 1.7, "r²SCAN": 1.56}, {"member": "Sb_Al in α-Al₂O₃", "HSE06": 1.53, "DD-r²SCAN": 1.62, "HISS": 1.63, "r²SCAN": 1.5}], "agreement": {"margin": 0.03, "all methods": {"on_each_member's_sign": {"agree": 4, "disagree": 0}, "on_each_pair's_order": {"agree": 5, "disagree": 0, "too_close_to_tell": 1}}, "DD-r²SCAN against HSE06": {"on_each_member's_sign": {"agree": 4, "disagree": 0}, "on_each_pair's_order": {"agree": 6, "disagree": 0}, "mean_difference": 0.0675, "mean_absolute_difference_as_percent_of_the_mean_size": 5.1, "mean_absolute_difference_in_changes_between_members_as_percent_of_their_mean_size": 8.7}, "HISS against HSE06": {"on_each_member's_sign": {"agree": 4, "disagree": 0}, "on_each_pair's_order": {"agree": 5, "disagree": 0, "too_close_to_tell": 1}, "mean_difference": 0.095, "mean_absolute_difference_as_percent_of_the_mean_size": 7.2, "mean_absolute_difference_in_changes_between_members_as_percent_of_their_mean_size": 10.1}, "r²SCAN against HSE06": {"on_each_member's_sign": {"agree": 4, "disagree": 0}, "on_each_pair's_order": {"agree": 6, "disagree": 0}, "mean_difference": -0.04, "mean_absolute_difference_as_percent_of_the_mean_size": 3.0, "mean_absolute_difference_in_changes_between_members_as_percent_of_their_mean_size": 6.4}}}, {"quantity": "the classical barrier to capturing an electron, in eV, where the level is in the gap and the curves give one under 2.5", "methods_and_checks": ["DFT, in supercells of 120 to 224 sites, with the screened hybrid HSE06, r²SCAN with 1/ε∞ of exact exchange (DD-r²SCAN), the middle-range hybrid HISS and plain r²SCAN. Each has its own band edges and its own curves, along the line between the two charges' minima. A small v is a vacancy. These missed their lab check: half of 16 in HSE06 were 0.12 to 2.3 eV where the measured activation energy is under 0.09, so a high one doesn't show that the real capture is slow."], "members": [{"member": "Sb_Y in bixbyite Y₂O₃", "note": "It lies on site 2 of Y's 2 kinds (6 O at a mean 2.28 Å in the crystal). -1 is never the stable charge.", "HSE06": 0.01, "DD-r²SCAN": 0.09, "HISS": 0.03, "r²SCAN": 0.0}, {"member": "Sb_Si in β-Si₃N₄", "note": "Its own record has further notes. In Sb_Si(-1), Sb has left its site. In Sb_Si(-2), Sb has left its site.", "HSE06": 0.02, "DD-r²SCAN": 0.02, "HISS": 0.01, "r²SCAN": 0.03}, {"member": "Sb_Si in orthorhombic Si₂N₂O", "note": "-2 is never the stable charge. Its own record has further notes.", "DD-r²SCAN": 0.04}, {"member": "Sb_Al in α-Al₂O₃", "HSE06": 0.02, "DD-r²SCAN": 0.05, "HISS": 0.01, "r²SCAN": 0.07}]}]}